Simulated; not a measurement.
{"formula": "Rh5In4Ga", "space_group": "P4/mmm", "property": "relaxed structure and formation energy", "method": {"name": "r²SCAN", "program": "dft", "known_error": "On alloys and other crystals with few anions or none in our tests, it missed measured formation enthalpies by 0.05 eV per atom and volumes by 1.5% on average. Its competing phases and elements may have used any of our builds. Put on one zero, their energies agreed within 0.13 meV per atom in nine of ten, but about one magnetic run in fifty ended in another state."}, "notes": ["A learned potential took the relaxation's first steps, and DFT finished it. No distortion of lower symmetry was looked for, except any that an order of spins or orbitals brings, so the crystal may be unstable against one.", "The hull is built from a list of measured and predicted phases of these elements, in the same method. Most of those were relaxed by a learned potential and then loosely by DFT, which in a few left the potential's cell as it was.", "In our tests the cohesive energies of 22 transition metals missed by 0.4 eV per atom on average, and a compound carries its elements' errors in proportion.", "The states at the Fermi level are averaged over about 0.1 eV.", "A label such as Rh1 counts that element's sites, in the structure's order.", "The formation energy is relative to fcc Rh, tetragonal In and α-Ga.", "Our list of phases has no other structure of this formula, so none was compared."], "structure": {"cell": {"a": 3.087, "c": 16.644}, "sites": [["Rh", "1a", 0, 0, 0], ["Rh", "2g", 0, 0, 0.2068], ["Rh", "2g", 0, 0, 0.4134], ["In", "2h", 0.5, 0.5, 0.1029], ["In", "2h", 0.5, 0.5, 0.3078], ["Ga", "1d", 0.5, 0.5, 0.5]], "relaxed_in": "r²SCAN", "before_relaxation": {"source": "a calculated one from the Alexandria database", "space_group": "P4/mmm", "cell": {"a": 3.109, "c": 16.909}, "sites": [["Rh", "1a", 0, 0, 0], ["Rh", "2g", 0, 0, 0.2066], ["Rh", "2g", 0, 0, 0.4135], ["In", "2h", 0.5, 0.5, 0.1028], ["In", "2h", 0.5, 0.5, 0.3078], ["Ga", "1d", 0.5, 0.5, 0.5]]}}, "values": {"formation_energy_eV_per_atom": -0.554, "energy_above_hull_meV_per_atom": 6, "cohesive_energy_eV_per_atom": 4.52, "band_gap_eV": 0.0, "states_at_fermi_level_per_eV_per_atom": 0.29, "unenhanced_sommerfeld_coefficient_mJ_per_K2_per_mol_of_atoms": 0.69, "density_g_per_cm3": 10.92, "volume_Å3_per_atom": 15.86, "magnetic_order": "none", "dimensions_of_bonding": 3, "is_polar": false, "nearest_neighbours_Å": {"Rh–Ga": 2.62, "Rh–In": 2.75}, "neighbours": {"Rh1": "8 In at 2.77 Å and 4 Rh at 3.09 Å", "Rh2": "8 In (4 at 2.75 and 4 at 2.79 Å) and 4 Rh at 3.09 Å", "Rh3": "4 Ga at 2.62 Å, 4 In at 2.80 Å and 5 Rh (1 at 2.88 and 4 at 3.09 Å)", "In1": "8 Rh (4 at 2.77 and 4 at 2.79 Å) and 4 In at 3.09 Å", "In2": "8 Rh (4 at 2.75 and 4 at 2.80 Å) and 4 In at 3.09 Å", "Ga": "8 Rh at 2.62 Å [cube]"}, "shortest_distances_of_other_pairs_Å": {"Ga–Ga": 3.09, "In–Ga": 3.2}, "lowest_mixture_of_other_formulas": [{"formula": "RhIn", "space_group": "Pm-3m", "share_of_atoms": 0.75, "formation_energy_eV_per_atom": -0.515, "structure_is_from": "the Materials Project"}, {"formula": "Rh5InGa4", "space_group": "P4/mmm", "share_of_atoms": 0.25, "formation_energy_eV_per_atom": -0.693, "structure_is_from": "OQMD"}], "energy_above_that_mixture_meV_per_atom": 6}, "notes_on_the_results": {"notes": ["The relaxed crystal is itself among the listed phases, one from Alexandria.", "No lower state came from starting with parallel spins.", "Its electrons could fill whole bands, but these overlap the next by at least 1.63 eV."]}, "run_times": {"relaxation_and_ground_state": ["The learned potential PET-MAD, first guess at the structure, which DFT may not use (10 atoms): 10 s on 4 vCPUs (AMD EPYC).", "r²SCAN single point, 5 runs (10 atoms): from 12 s (50 k-points, spin-polarised) to 18 s (256 k-points, spin-polarised, light settings) on 4 vCPUs (AMD EPYC), summing to 76 s.", "r²SCAN relaxation (10 atoms, 288 k-points, 5 steps): 9 s on 16 vCPUs (AMD EPYC).", "r²SCAN single point with band energies (10 atoms, 324 k-points, bands at 162 k-points): 11 s on 16 vCPUs (AMD EPYC).", "Together these used 11 vCPU-minutes."]}}